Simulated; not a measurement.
{"step": "C2H5* → CH3* + CH2*", "face": "CoAl(110)", "about": "Part of a network of reactions for the thermal atomic layer deposition of CoAl on itself. The slab was cut from the crystal at rev-vdW-DF2's lattice (a = 2.839 Å), and is 6.2 Å thick, with its lowest 50% of atoms held and Al and Co outermost. It's the face that NiAl and RhAl have lowest in rev-vdW-DF2, and its surface energy is 5% above that of CoAl's own lowest, (210), at the middle of the film's range of chemical potentials. In rev-vdW-DF2's tests of this slab with Cl, CO and an adatom, a finer k-mesh than the energies' moved an energy of adsorption by up to 0.02 eV (0.8%), a wider cell (where the site was the same) by 0.006 eV (0.3%), and more held layers by 0.04 eV (1.9%), where the percentages are of those energies' mean size. The clean slab has no moment in rev-vdW-DF2, but r²SCAN+rVV10 has a magnetic state that is 41 meV an atom lower, which isn't used.", "method": "Plane-wave PAW DFT in our DFT code. rev-vdW-DF2 made the structures and vibrations, from starts that learned potentials proposed, and r²SCAN+rVV10, optB88-vdW and RPBE are single points on those structures. optB88-vdW is close kin to rev-vdW-DF2, so their agreement shows little, and RPBE has no dispersion, so it binds large fragments too weakly. A star marks what is adsorbed. Each fragment is alone in its cell on a clean face, where a film that grows is crowded and rough. Energies are electronic, with no zero-point energy unless they say so. The slab is Al32Co32, with its lowest 32 atoms held, in a cell of 0.91 nm² by 22.5 Å, with a dipole correction. Its k-mesh is 2×2 shifted for structures and 3×3 shifted for energies, which are extrapolated from a Gaussian smearing of 0.2 eV. Each energy had a search for lower electronic states. rev-vdW-DF2's also tested for a magnet, and the other methods have spin only where it found one. Wavenumbers are with the slab held still, so by the reduced mass the stretch of a bond to one of its atoms is too low, by up to about half where that atom is much the lighter. Reactants and products are each at their lowest found, and apart, from runs that aren't among those timed here. Atoms count as bonded within 1.22 times the sum of their covalent radii plus 0.1 Å, and hollows of different stacking aren't told apart.", "search": "The learned potential PET-MAD began 18 scans and 40 guesses with the bonds half made, and refined the lowest, which it also tried at 24 other places. Another learned potential climbed from 32 copies of the lowest tops. DFT tried 2 of the lowest paths, and a lower one may exist. Moves between sites and conformers are taken to be faster than the step. One calculator jumped between all these structures, which is the likely cause of any warning on its trajectory's energy.", "known_errors": ["Against 15 barriers of small molecules on Ru, Rh, Ir and NiAl, derived from measurements (three are those of functionals that match molecular beams, one of them RPBE), the mean absolute error was 0.41 eV (46% of the mean size) in rev-vdW-DF2, 0.50 (55%) in r²SCAN+rVV10, 0.35 (39%) in optB88-vdW and 0.16 (18%) in RPBE. On average rev-vdW-DF2 put the 7 from the gas 0.56 eV (77%) too low, the 5 splittings on the surface 0.29 eV (31%) too low and the 3 recombinations 0.28 eV (22%) too high. In rev-vdW-DF2, 29 differences between them of over 0.2 eV (0.87 on average) were 58% off, and 86% had the right sign. So rev-vdW-DF2 missed our pass mark (0.2 eV and 25%, with differences under 50% off and 85% right in sign). RPBE met it. Trends between faces are barely tested. No measured case had a halogen, a precursor or a large ligand, or was on Mo or a silicide.", "A random 162 steps were searched again on PET-MAD alone, about three times as hard and from another seed. In rev-vdW-DF2 its top was over 0.1 eV lower (about 14% of a typical barrier) in 24, and that much higher in 11. Only 10 of the lower ones were converged saddles that lead to the products, and those were at most 0.5 eV lower.", "As a test of the program alone, VASP made r²SCAN+rVV10 single points on the same structures for 1099 steps of smaller fragments without spin. Its barriers differed from our DFT code's by a mean 0.004 eV (0.6% of their mean size), and by at most 0.03."], "outcome": "The top is a saddle that was converged on DFT's forces, with a negative curvature along its mode. DFT relaxations from its two sides gave the structures before and after it. Those could stop at 0.05 eV/Å, so either may be a shelf and no true minimum.", "top_above_the_reactants_eV": {"rev-vdW-DF2": 1.11, "r²SCAN+rVV10": 1.2, "optB88-vdW": 1.13, "RPBE": 1.2, "range": "0.09 eV, 8% of their mean size (0.09 eV without RPBE)"}, "reaction_energy_eV": {"rev-vdW-DF2": 0.01, "r²SCAN+rVV10": -0.18, "optB88-vdW": 0.13, "RPBE": 0.19, "range": "0.37 eV, 290% of their mean size (0.31 eV without RPBE)", "signs": "differ"}, "rates": {"about": "By transition-state theory, at kT/h over the highest in free energy of the top and the two sides, with no tunnelling, diffusion or count of equivalent paths. Where two fragments meet, a constant is per site, and is to be multiplied by both coverages. The adsorbate's atoms vibrate harmonically on a rigid slab, with imaginary modes and those under 50 cm⁻¹ raised to that, which understates the entropy of what is loosely bound.", "°C": [200, 300, 400], "forward": {"rev-vdW-DF2_zero_point_change_to_the_top_eV": -0.06, "rev-vdW-DF2_prefactor_over_the_top_at_300_°C_per_s": "4.1e+12", "log10_rate_constant_per_s": {"rev-vdW-DF2": [1.3, 3.4, 4.8], "r²SCAN+rVV10": [0.4, 2.6, 4.1], "optB88-vdW": [1.1, 3.2, 4.6], "RPBE": [0.4, 2.6, 4.1], "range": [0.9, 0.8, 0.7], "range_without_RPBE": [0.9, 0.8, 0.7]}}, "backward": {"rev-vdW-DF2_zero_point_change_to_the_top_eV": 0.11, "rev-vdW-DF2_prefactor_over_the_top_at_300_°C_per_s": "4.0e+12", "log10_rate_constant_per_s": {"rev-vdW-DF2": [-0.4, 1.9, 3.5], "r²SCAN+rVV10": [-3.3, -0.5, 1.4], "optB88-vdW": [0.7, 2.8, 4.2], "RPBE": [0.7, 2.7, 4.2], "range": [4.0, 3.3, 2.8], "range_without_RPBE": [4.0, 3.3, 2.8]}}}, "in_rev-vdW-DF2": {"apart": {"C2H5*": "C to 1 Al and 2 Co", "CH2*": "C to 2 Al and 2 Co; H to 1 Co", "CH3*": "C to 1 Al and 2 Co"}, "along_the_path": {"before": {"eV_against_the_top_on_the_structures_mesh": -0.97, "parting_C1–C4_Å": 1.51, "bonded": "C to 1 Al and 2 Co; H to 1 Co (×2); C to 1 Co"}, "top": {"eV_against_the_top_on_the_structures_mesh": 0.0, "parting_C1–C4_Å": 2.01, "bonded": "C to 1 Al and 2 Co; C to 1 Co"}, "after": {"eV_against_the_top_on_the_structures_mesh": -0.91, "parting_C1–C4_Å": 2.92, "bonded": "C to 1 Al and 2 Co (×2); H to 1 Co"}}, "at_the_top": {"bonds_to_the_slab_Å": {"C1–Co(s)": [1.97, 2.08], "C1–Al(s)": [2.16], "C4–Co(s)": [2.14]}, "own_bonds_Å": {"C1–H2": 1.1, "C1–H3": 1.11, "C4–H5": 1.1, "C4–H6": 1.11, "C4–H7": 1.1}, "bader_charge_e": -0.7, "bader_charges_e": {"C1": -0.63, "H2": 0.06, "H3": -0.0, "C4": -0.18, "H5": 0.02, "H6": 0.02, "H7": 0.02}, "work_function_eV": {"clean": 5.0, "with_it": 4.49}, "d_band_centre_of_the_bonded_atoms_when_clean_eV": -0.72, "largest_move_of_a_slab_atom_Å": 0.29, "wavenumbers_cm-1": "496i 105 198 225 278 330 459 528 674 821 851 1016 1184 1356 1375 1397 2777 2806 2923 2979 3050", "structure_Å": "C1 0.00 0.00 1.40; H2 0.90 0.13 2.02; H3 -0.79 0.53 1.98; C4 -0.46 -1.80 2.19; H5 0.49 -1.95 2.71; H6 -0.89 -2.79 1.93; H7 -1.20 -1.32 2.84; Al(s) -1.29 0.91 -0.08; Co(s) 1.19 0.76 -0.12; Co(s) -0.35 -1.43 0.08"}}, "run_times": ["a search for a fragment's poses with the learned potential PET-MAD (71 atoms): 246 s on 16 vCPUs (AMD EPYC).", "a search for a step's saddles with the learned potential PET-MAD (71 atoms): 618 s on 16 vCPUs (AMD EPYC).", "rev-vdW-DF2 search for a saddle and its ends in our DFT code, with the learned potential PET-MAD choosing the steps, 2 runs (71 atoms): 365 to 367 s each on 16 vCPUs (AMD EPYC).", "rev-vdW-DF2 relaxation of a slab in our DFT code (64 atoms): 17 s on 16 vCPUs (AMD EPYC).", "rev-vdW-DF2 single point on a slab in our DFT code, with a search for lower electronic states, 3 runs (64 to 71 atoms): 11 to 410 s each on 16 vCPUs (AMD EPYC).", "r²SCAN+rVV10 single point on a slab in our DFT code, with a search for lower electronic states, 2 runs (64 to 71 atoms): 62 to 90 s each on 16 vCPUs (AMD EPYC).", "optB88-vdW single point on a slab in our DFT code, with a search for lower electronic states, 2 runs (64 to 71 atoms): 23 to 46 s each on 16 vCPUs (AMD EPYC).", "RPBE single point on a slab in our DFT code, with a search for lower electronic states, 2 runs (64 to 71 atoms): 15 to 34 s each on 16 vCPUs (AMD EPYC).", "searches for saddles and their ends with a learned potential, and not DFT (71 atoms): 17 s on one shared H100.", "rev-vdW-DF2 force constants of an adsorbate by finite differences in our DFT code, 2 runs (71 atoms): 242 to 305 s each on 16 vCPUs (AMD EPYC)."]}